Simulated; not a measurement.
{"formula": "InSbS3", "space_group": "Pnma", "property": "Raman spectrum", "method": {"name": "harmonic modes at Γ, from force constants by displacements in r²SCAN+rVV10, and Born charges and Raman tensors by perturbation theory in r²SCAN, with Placzek's formula for a powder's areas at 532 nm and 300 K, off resonance", "program": "The DFT code, with our own scripts for the modes, their symmetries and their areas", "known_error": "In our tests on 40 insulators, half of 110 measured Raman lines were met within 1.4%, and nine in ten within 7%; the line of largest area was the one that is measured strongest in 8 of 10 crystals (whose spectra we took from memory), and no efficiency was set against a measured one."}, "notes": ["Strongest means of largest area. Widths aren't calculated, and a narrow line may stand taller.", "The values leave out spin–orbit coupling.", "The remaining notes are on the crystal's structure and ground state.", "The gap in r²SCAN+rVV10 is typically 20 to 30% too narrow, by our tests."], "caution": "Some of these results are doubtful; see the notes after them.", "values": {"lines_allowed_by_symmetry": 30, "strongest_line_cm-1": 289, "strongest_line_percent_of_area": 21, "strongest_line_efficiency_1e-9_per_cm_per_sr": 6800, "total_efficiency_1e-9_per_cm_per_sr": 32000, "lines": [{"frequency_cm-1": 53, "symmetry": "Ag", "area_percent_of_strongest": 66, "kinetic_energy_and_motion": "Sb 57%, In 33%"}, {"frequency_cm-1": 56, "symmetry": "B1g", "area_percent_of_strongest": 39, "kinetic_energy_and_motion": "Sb 84%"}, {"frequency_cm-1": 58, "symmetry": "B3g", "area_percent_of_strongest": 36, "kinetic_energy_and_motion": "Sb 89%"}, {"frequency_cm-1": 58, "symmetry": "B2g", "area_percent_of_strongest": "<1", "kinetic_energy_and_motion": "In 59%, Sb 26%"}, {"frequency_cm-1": 70, "symmetry": "Ag", "area_percent_of_strongest": 47, "kinetic_energy_and_motion": "Sb 73%, S 18%"}, {"frequency_cm-1": 73, "symmetry": "B2g", "area_percent_of_strongest": "<1", "kinetic_energy_and_motion": "Sb 53%, S 26%, In 21%"}, {"frequency_cm-1": 78, "symmetry": "Ag", "area_percent_of_strongest": 25, "kinetic_energy_and_motion": "In 57%, S 23%, Sb 20%"}, {"frequency_cm-1": 78, "symmetry": "B1g", "area_percent_of_strongest": "<1", "kinetic_energy_and_motion": "In 81%"}, {"frequency_cm-1": 79, "symmetry": "B3g", "area_percent_of_strongest": "<1", "kinetic_energy_and_motion": "In 85%"}, {"frequency_cm-1": 90, "symmetry": "B2g", "area_percent_of_strongest": 4, "kinetic_energy_and_motion": "Sb 76%, S 18%"}, {"frequency_cm-1": 156, "symmetry": "B2g", "area_percent_of_strongest": "<1", "kinetic_energy_and_motion": "In 75%, S 17%"}, {"frequency_cm-1": 157, "symmetry": "Ag", "area_percent_of_strongest": 2, "kinetic_energy_and_motion": "In 63%, S 19%, Sb 18%"}, {"frequency_cm-1": 186, "symmetry": "Ag", "area_percent_of_strongest": 8, "kinetic_energy_and_motion": "S 93%; stretches In–S"}, {"frequency_cm-1": 190, "symmetry": "B1g", "area_percent_of_strongest": 1, "kinetic_energy_and_motion": "S 100%; stretches In–S"}, {"frequency_cm-1": 192, "symmetry": "B3g", "area_percent_of_strongest": 3, "kinetic_energy_and_motion": "S 99%; stretches In–S"}, {"frequency_cm-1": 205, "symmetry": "B2g", "area_percent_of_strongest": 2, "kinetic_energy_and_motion": "S 89%; stretches In–S"}, {"frequency_cm-1": 229, "symmetry": "B1g", "area_percent_of_strongest": 12, "kinetic_energy_and_motion": "S 87%; stretches Sb–S"}, {"frequency_cm-1": 234, "symmetry": "B3g", "area_percent_of_strongest": 16, "kinetic_energy_and_motion": "S 91%; stretches Sb–S"}, {"frequency_cm-1": 241, "symmetry": "Ag", "area_percent_of_strongest": 11, "kinetic_energy_and_motion": "S 81%, In 18%; stretches In–S"}, {"frequency_cm-1": 242, "symmetry": "B2g", "area_percent_of_strongest": "<1", "kinetic_energy_and_motion": "S 83%, In 16%; stretches In–S"}, {"frequency_cm-1": 246, "symmetry": "B3g", "area_percent_of_strongest": "<1", "kinetic_energy_and_motion": "S 87%; stretches In–S"}, {"frequency_cm-1": 250, "symmetry": "B1g", "area_percent_of_strongest": 7, "kinetic_energy_and_motion": "S 90%; stretches In–S"}, {"frequency_cm-1": 259, "symmetry": "Ag", "area_percent_of_strongest": 46, "kinetic_energy_and_motion": "S 83%; stretches Sb–S and In–S"}, {"frequency_cm-1": 277, "symmetry": "B2g", "area_percent_of_strongest": "<1", "kinetic_energy_and_motion": "S 92%; stretches In–S"}, {"frequency_cm-1": 289, "symmetry": "Ag", "area_percent_of_strongest": 100, "kinetic_energy_and_motion": "S 94%"}, {"frequency_cm-1": 290, "symmetry": "B2g", "area_percent_of_strongest": "<1", "kinetic_energy_and_motion": "S 85%; stretches Sb–S"}, {"frequency_cm-1": 302, "symmetry": "Ag", "area_percent_of_strongest": 21, "kinetic_energy_and_motion": "S 84%, Sb 16%; stretches Sb–S"}, {"frequency_cm-1": 303, "symmetry": "B2g", "area_percent_of_strongest": "<1", "kinetic_energy_and_motion": "S 86%; stretches Sb–S"}, {"frequency_cm-1": 317, "symmetry": "Ag", "area_percent_of_strongest": 17, "kinetic_energy_and_motion": "S 96%; stretches In–S"}, {"frequency_cm-1": 323, "symmetry": "B2g", "area_percent_of_strongest": "<1", "kinetic_energy_and_motion": "S 90%; stretches In–S"}], "optical_modes_by_where_symmetry_allows_them": {"Raman": "10Ag + 5B1g + 10B2g + 5B3g", "infrared": "9B1u + 4B2u + 9B3u", "neither Raman nor infrared": "5Au"}, "mean_electronic_permittivity": 8.4}, "structure": {"cell": {"a": 9.325, "b": 3.824, "c": 13.277}, "sites": [["In", "4c", 0.1526, 0.25, 0.0438], ["Sb", "4c", 0.0268, 0.25, 0.6505], ["S", "4c", 0.001, 0.25, 0.8833], ["S", "4c", 0.1587, 0.25, 0.484], ["S", "4c", 0.3094, 0.25, 0.2082]], "relaxed_in": "r²SCAN+rVV10", "starting_structure": "a calculated one from the Materials Project"}, "ground_state": {"method": "r²SCAN+rVV10", "program": "dft", "energy_above_hull_meV_per_atom": 0, "magnetic_order": "none"}, "notes_on_the_results": {"notes": ["With a least direct gap of only 1.81 eV in r²SCAN+rVV10, the Raman strengths are rough, and in our test a gap of 1.2 eV gave ZnO the wrong strongest line. They grow fast as a gap narrows, so any error in the gap shows in them, and a laser of 2.33 eV that is near the real gap, or above it, gives other strengths, by resonance.", "A separate calculation of its harmonic spectrum, by frozen waves, found no imaginary mode at its own wavevectors.", "The remaining notes are on the crystal's structure and ground state.", "Learned potentials relaxed some other structures of this formula and put them higher, and DFT didn't calculate them, so one may still be lower."]}, "run_times": {"this_property": ["r²SCAN+rVV10 finite-difference Γ-point phonons with their ground state (20 atoms, 36 k-points): 1.8 min on 16 vCPUs (AMD EPYC).", "r²SCAN DFPT permittivity and Born charges with their ground state (20 atoms, 36 k-points, further k-points of its own for the field's response): 55 s on 16 vCPUs (AMD EPYC).", "r²SCAN DFPT Raman tensors and χ⁽²⁾ with their ground state (20 atoms, 36 k-points, 108-point k-mesh for the density and further k-points of its own for the field's response): 5.4 min on 16 vCPUs (AMD EPYC).", "Together these used 2.2 vCPU-hours."]}}